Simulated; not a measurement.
{"formula": "BaIn2P2", "space_group": "P6_3/mmc", "property": "phonon spectrum", "method": {"name": "harmonic phonons by finite displacements in r²SCAN+rVV10", "program": "The DFT code for the forces and phonopy 4.13 for the interpolation, with our own scripts for the force constants and sums", "known_error": "In our tests of r²SCAN on insulators without moments, the highest optical frequency at Γ, without any longitudinal shift, was typically 1.3% from the measured one (91 crystals) and the entropy at 298 K 1.2% (62), with nine in ten within about 6 and 4%, but one soft polar mode was 30% too low."}, "notes": ["The force constants are from frozen waves at 4 distinct wavevectors, on a superlattice that is at least 8 Å across.", "The LO–TO splitting is from Born charges and ε∞ found by perturbation theory with r²SCAN.", "The optical frequencies at Γ are without the shift of the longitudinal modes.", "On a superlattice under 10 Å across the displacements may be off by 5% or more, since it has few of the long waves on which they rest.", "The sums over the modes are given whether or not the crystal survives to each temperature, and leave out anharmonicity and thermal expansion.", "An instability between the calculated wavevectors could be missed, as could a weak one to a uniform strain.", "The Debye temperature is that of a Debye spectrum with the same mean frequency, and can lie far from the usual one, which rests on the sound waves.", "The dispersion's lines are in the reciprocal axes of the conventional cell, and run from Γ up to the wave that doubles the primitive cell. A point with * is interpolated, which is least sure for the lowest branches, and can make a real mode imaginary. At ζ = 0 the longitudinal modes have their shift for that direction. On a superlattice under 10 Å across, a low mode with * can be off by half or more, as one was in our test of HfVGe."], "caution": "The crystal's structure or ground state is in some doubt; see the notes after the results.", "values": {"has_imaginary_modes": false, "highest_frequency_cm-1": 309, "optical_frequencies_at_gamma_cm-1": [33, 33, 53, 53, 60, 60, 77, 82, 82, 83, 83, 85, 127, 166, 182, 216, 256, 256, 257, 257, 262, 262, 263, 263, 267, 271, 274], "highest_longitudinal_frequency_at_gamma_cm-1": 309, "frequencies_at_zone_boundary_cm-1": {"A": [22, 22, 22, 22, 42, 42, 57, 57, 57, 57, 82, 82, 82, 82, 116, 116, 175, 175, 256, 256, 256, 256, 263, 263, 263, 263, 268, 268, 273, 273], "M": [61, 62, 68, 69, 74, 76, 78, 80, 87, 88, 88, 98, 107, 126, 134, 142, 172, 175, 231, 231, 232, 234, 263, 263, 267, 268, 290, 299, 302, 307], "L": [64, 64, 64, 64, 77, 77, 79, 79, 88, 88, 91, 91, 117, 117, 139, 139, 173, 173, 231, 231, 234, 234, 263, 263, 268, 268, 294, 294, 305, 305]}, "dispersion_cm-1": {"(ζ, 0, 0)": {"ζ = 0": [0, 0, 0, 33, 33, 53, 53, 60, 60, 77, 82, 82, 83, 84, 85, 127, 166, 182, 216, 256, 256, 257, 262, 262, 263, 263, 267, 271, 274, 309], "ζ = 1/4*": [47, 47, 58, 61, 64, 64, 69, 83, 84, 86, 87, 94, 97, 107, 109, 118, 167, 171, 223, 239, 240, 250, 261, 262, 263, 263, 279, 292, 293, 308], "ζ = 1/2": [61, 62, 68, 69, 74, 76, 78, 80, 87, 88, 88, 98, 107, 126, 134, 142, 172, 175, 231, 231, 232, 234, 263, 263, 267, 268, 290, 299, 302, 307]}, "(ζ, ζ, 0)": {"ζ = 0": [0, 0, 0, 33, 33, 53, 53, 60, 60, 77, 82, 82, 83, 84, 85, 127, 166, 182, 216, 256, 256, 257, 262, 262, 263, 263, 267, 271, 274, 309], "ζ = 1/3*": [71, 72, 72, 72, 72, 72, 88, 88, 101, 102, 107, 109, 116, 116, 122, 122, 173, 173, 228, 228, 234, 234, 281, 282, 282, 284, 285, 285, 287, 287], "ζ = 1/2": [61, 62, 68, 69, 74, 76, 78, 80, 87, 88, 88, 98, 107, 126, 134, 142, 172, 175, 231, 231, 232, 234, 263, 263, 267, 268, 290, 299, 302, 307]}, "(0, 0, ζ)": {"ζ = 0": [0, 0, 0, 33, 33, 53, 53, 60, 60, 77, 82, 82, 83, 83, 85, 134, 166, 182, 256, 256, 257, 257, 262, 262, 263, 263, 267, 270, 271, 274], "ζ = 1/4*": [12, 12, 21, 30, 30, 55, 55, 59, 59, 62, 82, 82, 83, 83, 100, 129, 170, 180, 256, 256, 257, 257, 262, 262, 263, 263, 268, 269, 272, 274], "ζ = 1/2": [22, 22, 22, 22, 42, 42, 57, 57, 57, 57, 82, 82, 82, 82, 116, 116, 175, 175, 256, 256, 256, 256, 263, 263, 263, 263, 268, 268, 273, 273]}}, "density_of_states": {"bin_width_cm-1": 20, "percent_of_modes": [0, 1, 5, 17, 17, 8, 5, 0, 7, 0, 0, 11, 3, 14, 9, 3]}, "mean_frequency_cm-1": 163, "mean_frequency_by_element_cm-1": {"Ba": 90, "In": 113, "P": 249}, "debye_temperature_of_the_mean_frequency_K": 312, "widest_gap_cm-1": 34, "branch_groups": [{"branches": 16, "range_cm-1": [0, 142], "kinetic_energy_percent": {"In": 58, "Ba": 36}}, {"branches": 2, "range_cm-1": [166, 182], "kinetic_energy_percent": {"In": 82, "P": 15}}, {"branches": 12, "range_cm-1": [216, 309], "kinetic_energy_percent": {"P": 90}}], "zero_point_energy_meV_per_atom": 30.3, "vibrational_free_energy_meV_per_atom": {"50 K": 29, "100 K": 25, "200 K": 3, "298 K": -29, "600 K": -171, "1000 K": -419}, "vibrational_entropy_J_per_K_mol_atoms": {"50 K": 5.1, "100 K": 13.7, "200 K": 27.0, "298 K": 36.1, "600 K": 52.9, "1000 K": 65.5}, "isochoric_heat_capacity_J_per_K_mol_atoms": {"50 K": 8.9, "100 K": 16.1, "200 K": 21.8, "298 K": 23.4, "600 K": 24.5, "1000 K": 24.8}, "isochoric_specific_heat_at_298_K_J_per_g_K": 0.273, "mean_on_site_force_constant_N_per_m": {"Ba": 76, "In": 110, "P": 119}, "rms_displacement_along_one_axis_at_298_K_Å": {"Ba": 0.097, "In": 0.098, "P": 0.091}, "rms_displacement_along_one_axis_at_0_K_Å": {"Ba": 0.039, "In": 0.04, "P": 0.051}, "rms_displacement_by_axis_at_298_K_Å": {"Ba": {"c": 0.105, "perpendicular to c": 0.094}, "In": {"c": 0.091, "perpendicular to c": 0.101}, "P": {"c": 0.097, "perpendicular to c": 0.088}}}, "structure": {"cell": {"a": 4.177, "c": 18.349}, "sites": [["Ba", "2a", 0, 0, 0], ["In", "4f", "1/3", "2/3", 0.1743], ["P", "4f", "1/3", "2/3", 0.6148]], "relaxed_in": "r²SCAN+rVV10", "starting_structure": "a guess, made by putting other elements into another crystal's structure, and relaxing or resizing it with learned potentials"}, "ground_state": {"method": "r²SCAN+rVV10", "program": "dft", "energy_above_hull_meV_per_atom": 6, "magnetic_order": "none"}, "notes_on_the_results": {"notes": ["The zone's boundary is listed only where a wave doubles the cell. The softest mode there has 53% of its kinetic energy on In, 33% on Ba and 14% on P, and moves the atoms mostly perpendicular to c.", "The remaining notes are on the crystal's structure and ground state.", "The crystal lies 6 meV per atom above another structure of this formula, a measured one (COD 2017325) in space group P2_1/m.", "At its size, the gap in r²SCAN+rVV10 is typically 20 to 40% too narrow, by our tests, and can be under half the real one."]}, "run_times": {"this_property": ["r²SCAN+rVV10 single point (10 atoms, 400 k-points): 20 s on 4 vCPUs (AMD EPYC).", "r²SCAN+rVV10 single point, 20 runs: from 18 s (10 atoms, 400 k-points) to 58 s (20 atoms, 200 k-points) on 16 vCPUs (AMD EPYC), summing to 14 min.", "r²SCAN DFPT permittivity and Born charges with their ground state (10 atoms, 162 k-points, further k-points of its own for the field's response): 36 s on 16 vCPUs (AMD EPYC).", "phonopy, phonon spectrum and thermal properties from given force constants (10 atoms): 2 s on 4 vCPUs (AMD EPYC).", "phonopy, phonon density of states from given force constants (10 atoms): 2 s on 4 vCPUs (AMD EPYC).", "phonopy, phonon dispersion from given force constants (10 atoms): 2 s on 4 vCPUs (AMD EPYC).", "Together these used 3.9 vCPU-hours."]}}